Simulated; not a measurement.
{"formula": "C5H5NO5S", "space_group": "P2_12_12_1", "property": "band gap", "method": {"name": "HSE06, without phonons or spin–orbit coupling, but for the values that name the coupling", "program": "dft", "known_error": "In our tests on crystals of molecules or rare-gas atoms, HSE06's gap was 2 to 4.6 eV narrower than our G₀W₀'s and 3.8 narrower than one measured band gap, though 0.3 above one edge of absorption."}, "notes": ["HSE06's band edges were sought on its k-mesh, at points where the ground state's bands lie at or near their edges, and where its own levels pointed to a narrower gap. So a place that symmetry doesn't fix is usually taken from those bands, and is only rough.", "Coordinates of k are in the reciprocal axes of the conventional cell."], "structure": {"cell": {"a": 6.318, "b": 6.445, "c": 16.318}, "sites": [["C", "4a", 0.0989, 0.0772, 0.3229], ["C", "4a", 0.1269, 0.1186, 0.4139], ["C", "4a", 0.1605, 0.7581, 0.384], ["C", "4a", 0.1837, 0.9164, 0.451], ["C", "4a", 0.2251, 0.8367, 0.7704], ["H", "4a", 0.0535, 0.6326, 0.1988], ["H", "4a", 0.0354, 0.2375, 0.4443], ["H", "4a", 0.1488, 0.8706, 0.5133], ["H", "4a", 0.2066, 0.6701, 0.779], ["H", "4a", 0.2459, 0.8747, 0.7061], ["O", "4a", 0.0305, 0.9447, 0.7936], ["O", "4a", 0.1066, 0.8537, 0.3133], ["O", "4a", 0.1283, 0.1984, 0.61], ["O", "4a", 0.1728, 0.5725, 0.389], ["O", "4a", 0.187, 0.5772, 0.5984], ["N", "4a", 0.1576, 0.9163, 0.9443], ["S", "4a", 0.0506, 0.4061, 0.616]], "relaxed_in": "r²SCAN+rVV10", "starting_structure": "a measured one from the Crystallography Open Database"}, "values": {"band_gap_eV": 6.25, "gap_type": "indirect", "valence_top_at": "Γ", "conduction_bottom_at": "near k = (0.37, 0.5, 0)", "least_direct_gap_eV": 6.37, "least_direct_gap_at": "near k = (0, 0.3, 0)", "band_gap_with_spin_orbit_eV": 6.25}, "ground_state": {"method": "r²SCAN+rVV10", "program": "dft", "energy_above_hull_meV_per_atom": 353, "band_gap_eV": 4.94, "magnetic_order": "none"}, "notes_on_the_results": {"notes": ["Spin–orbit coupling doesn't change the gap in r²SCAN on this structure, and so is taken not to change HSE06's.", "The remaining notes are on the crystal's structure and ground state.", "Its volume ends 7% smaller than in the measured structure from which it began. The calculation leaves out thermal and zero-point expansion."]}, "run_times": {"this_property": ["HSE06 single point with band energies (68 atoms, 8 k-points, bands at 6 k-points): 49 s on 16 vCPUs (AMD EPYC).", "r²SCAN single point, 2 runs (68 atoms): 22 s (18 k-points) and 37 s (60 k-points) on 16 vCPUs (Intel Xeon).", "r²SCAN single point with band energies, 2 runs (68 atoms, 18 k-points): 20 s (bands at 18 k-points) and 54 s (bands at 37 k-points) on 16 vCPUs.", "r²SCAN+SOC single point with band energies (68 atoms, 18 k-points, with a search for the band edges over many further k-points): 9.2 min on 16 vCPUs (Intel Xeon).", "Together these used 3.3 vCPU-hours.", "Of these, the runs added for a study of the band edges with spin–orbit coupling (methods run: r²SCAN, r²SCAN+SOC) used 3.0 vCPU-hours.", "A calculation may also rest on runs that weren't added for it."]}}